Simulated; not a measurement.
{"formula": "LuCuIn", "space_group": "P-62m", "property": "surface energy and work function", "of": {"face": "(1 0 -1 0)", "terminations": ["In, with Cu at 0.48 Å beneath it as cut", "LuCuIn, with In at 1.65 Å beneath it as cut"]}, "method": {"name": "r²SCAN on a slab", "program": "dft", "known_error": "In our r²SCAN tests, work functions were 0.2 eV too low on average and up to 0.7 (37 faces of 16 crystals), and five elements' mean surface energies within 21% of measurement; compounds' are untested."}, "notes": ["The surface stress is rough: in our test on one face of a metal, it went from 0.8 to 1.9 N/m with the mesh and the thickness.", "The slab's two sides differ, so its energy and stress are their means, and any pair of numbers is in the order of the terminations.", "The slab is bare and stoichiometric. A learned potential (PET-OMat) chose its cut and starting positions, from which r²SCAN relaxed it, with its middle held. A reconstruction may have been missed, and no other thickness was tried."], "values": {"mean_surface_energy_J_per_m2": 1.46, "work_function_eV": [4.39, 4.11], "mean_tensile_surface_stress_averaged_over_directions_N_per_m": 1.0, "outer_atoms_move_out_from_slab_middle_A": [{"In": 0.12}, {"Cu": -0.12, "Lu": -0.19, "In": 0.2}]}, "structure": {"cell": {"a": 7.372, "c": 3.789}, "sites": [["Lu", "3f", 0.4086, 0, 0], ["Cu", "1a", 0, 0, 0], ["Cu", "2d", "1/3", "2/3", 0.5], ["In", "3g", 0.7415, 0, 0.5]], "relaxed_in": "r²SCAN", "starting_structure": "a calculated one from the Open Quantum Materials Database", "slab": {"atoms": 18, "thickness_A": 12.8, "surface_cell": {"a": 3.79, "b": 7.37, "gamma": 90.0}}}, "ground_state": {"method": "r²SCAN", "program": "dft", "energy_above_hull_meV_per_atom": 0, "magnetic_order": "none"}, "notes_on_the_results": {"notes": ["The cut breaks 14.3 Lu–In (3.25 Å), 10.7 Cu–In (2.69 to 2.77 Å), 10.7 Lu–Cu (2.93 to 3.01 Å) and 7.2 In–In (3.30 Å) bonds per nm², for the two new faces together.", "Another cut of this face gives 1.47 J/m²."]}, "run_times": {"this_property": ["The learned potential PET-OMat, first guess at the structure, which DFT may not use (9 atoms): 11 s on 4 vCPUs (AMD EPYC).", "The learned potential PET-OMat, screening and relaxations of candidate slabs, 3 runs (at most 112 atoms): from 31 s (1 face) to 3.4 min (11 faces) on 16 vCPUs, summing to 4.6 min.", "r²SCAN relaxation in a fixed cell, 4 runs (cell with vacuum): from 26 s (27 atoms, 25 k-points, 5 steps) to 1.7 min (36 atoms, 25 k-points, 6 steps) on 16 vCPUs (AMD EPYC), summing to 4.0 min.", "r²SCAN single point, 5 runs: from 27 s (27 atoms, 64 k-points, cell with vacuum) to 71 s (36 atoms, 60 k-points, cell with vacuum) on 16 vCPUs (AMD EPYC), summing to 4.7 min.", "r²SCAN single point, 3 runs (9 atoms): from 38 s (1,152 k-points) to 2.0 min (1,320 k-points) on 4 vCPUs (AMD EPYC), summing to 4.7 min.", "Together these used 3.9 vCPU-hours.", "These runs were for 4 cuts of its faces together."]}}